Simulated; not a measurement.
{"formula": "CuVO3", "space_group": "R-3", "property": "pair of antisites", "of": {"defect": "Cu and V on each other's sites", "charge": 0}, "method": {"name": "r²SCAN supercell, relaxed in a fixed cell", "program": "dft", "known_error": "It wasn't checked against measurement; in seven tests a larger cell changed it by up to 0.34 eV, and may change it by more where the two atoms aren't neighbours or leave their sites."}, "notes": ["Two nearby atoms of unlike elements, from among Cu and V, were exchanged in a supercell of 130 atoms that repeats every 11.3 Å, and all atoms were relaxed in the fixed cell.", "Only the neutral defect was calculated, though in a crystal with a gap a charged one may cost less.", "The remaining notes are on the crystal's structure and ground state.", "r²SCAN puts Cu's and Ag's filled d levels too high, so such a compound's gap is typically 0.8 to 1.5 eV too narrow, and can close."], "values": {"energy_to_exchange_two_nearby_atoms_eV": 1.8}, "structure": {"cell": {"a": 4.929, "c": 14.059}, "sites": [["Cu", "6c", 0, 0, 0.1415], ["V", "6c", 0, 0, 0.3552], ["O", "18f", 0.0078, 0.37, 0.9237]], "relaxed_in": "r²SCAN", "starting_structure": "a calculated one from the Materials Project"}, "ground_state": {"method": "r²SCAN", "program": "dft", "energy_above_hull_meV_per_atom": 0, "magnetic_order": "none"}, "notes_on_the_results": {"notes": ["The cheapest pair is Cu–V (3.31 Å), whose exchange takes 1.80 eV.", "The mean distance to the atoms that were nearest to each site goes from 2.13 to 1.99 Å with V on Cu's site (6 O, which end at 1.79 to 2.11 Å) and from 1.77 to 1.88 Å with Cu on V's site (3 O). The distances that shorten by 0.4 Å or more, to under 3.6 Å, are 1 Cu–Cu from 3.31 to 2.88 Å, 1 Cu–V from 4.07 to 3.32 Å, 2 Cu–Cu from 3.72 to 3.27 Å, 1 Cu–O from 3.67 to 2.92 Å and 2 Cu–O from 3.67 to 3.03 Å. One Cu atom moves by 0.8 Å.", "The exchanged atoms' moments: V +1.1 μB, against +0.0 on its own site; Cu −0.4 μB, against +0.0 on its own site. Each is counted in a sphere whose size follows the atom's shortest bond, so part of a change can come from that. The crystal's gap in r²SCAN is 0.71 eV, and the swap leaves 2.0 empty states in it, about 0.4 eV above the valence band (from 0.1 to 0.5 eV in this cell). Its filled levels lie up to about 0.1 eV above the valence band.", "A learned potential (PET-OMat) gave DFT its first guesses, and found no other low minimum by pushing the atoms around this pair, leaving aside any in which it goes back. Also relaxed: Cu–V (3.00 Å), 0.40 eV higher."]}, "run_times": {"this_property": ["The learned potential PET-OMat, relaxations of a supercell with an antisite pair (130 atoms, 2 defect positions): 86 s on 16 vCPUs (Intel Xeon).", "r²SCAN relaxation in a fixed cell, 4 runs (130 atoms, 2×2×2 k-mesh): from 70 s (6 steps) to 6.4 min (spin-polarised, 8 steps) on 16 vCPUs (AMD EPYC), summing to 11 min.", "r²SCAN single point, 3 runs: from 17 s (10 atoms, 702 k-points) to 3.6 min (130 atoms, 2×2×2 k-mesh, spin-polarised) on 16 vCPUs (AMD EPYC), summing to 5.0 min.", "r²SCAN single point (10 atoms, 104 k-points): 11 s on 4 vCPUs (AMD EPYC).", "r²SCAN single point (130 atoms, 54 k-points, spin-polarised): 8.0 min on 32 vCPUs (AMD EPYC).", "Together these used 9.0 vCPU-hours.", "Its runs, timed or not, include those on the perfect crystal."]}}